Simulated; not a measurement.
{"title": "the dangling bond of (*Ge)(*GeH)₂Ge• taking Cl from CCl₄, on Ge(110), with one H on each top Ge atom", "sort": "a dangling bond's halogenation", "process": "chemical etching, by neutral molecules or atoms in a vacuum, with no ions, light or solvent", "equation": "(*Ge)(*GeH)₂Ge• + CCl₄(g) → (*Ge)(*GeH)₂GeCl + CCl₃(g)", "notation": "A star marks an atom that is bound to the rest of the solid, a dot a dangling bond, and (g) one molecule or atom in the gas.", "surface": "Ge(110), with one H on each top Ge atom. On the reacting Ge atom, H was taken off, which leaves a dangling bond.", "molecules": ["CCl₄, carbon tetrachloride"], "series": [{"series": "A dangling bond takes a halogen from a molecule (the surface: Ge(110), with one H on each top Ge atom; the site: 1; the atom's end groups: none; the atom's bonds to the solid: 3)", "what_changes": "the etchant", "here": "CCl₄"}, {"series": "A dangling bond takes a halogen from a molecule (the etchant: CCl₄; the atom's end groups: none; the atom's bonds to the solid: 3)", "what_changes": "the surface and its site", "here": "Ge(110), with one H on each top Ge atom; site 1; (*Ge)(*GeH)₂Ge"}], "method": {"slab": "The slab was cut from the bulk crystal, with 5 atomic layers and an H-capped back. The lowest layer and its H are held. For this record DFT relaxed all but the 24 held atoms of the slab's 83 (Ge₆₀H₂₃), in a periodic cell of 12.00 by 11.31 Å at 90° (1.36 nm²) that is 27.5 Å high. The cell's sides and the held atoms' places were set beforehand, with our DFT code, another plane-wave PAW code.", "dft": "Plane-wave PAW DFT in VASP 6.6.1, with a cutoff of 500 eV, a 2×2 mesh of k-points shifted from Γ by 0.5 and 0.5 of a step, Gaussian smearing of 0.01 eV and a dipole correction. Each gas is one molecule in a box, at the same cutoff. The PAW datasets are VASP's C_GW_new, Cl_h, Ge_GW, Ge_d and H_GW, whose projectors are applied in real space on slabs. Of an element's two, the one with the d shell as valence is for its atoms in the bonds that the search named, those that leave, those bound to N, O or F before the step, and a gas's. Structures were converged on r²SCAN+rVV10's own forces, to 0.045 eV/Å unless a doubt says otherwise, by our optimiser, in which a learned potential only chooses the next point. Each energy is then a single point from a fresh start, with its total moment held at a whole number. Where a closed shell on a slab had orbitals that polarise easily, or a narrow gap, a start with opposed moments was tried too, and a triplet if that won, if the gap was narrow or, in r²SCAN+rVV10, if one atom had filled and empty levels close together. A molecule with a small gap was tried at other total moments. Other methods began from r²SCAN+rVV10's moments, and on a slab kept an open shell's total. The lowest state is given, and that search can miss a lower one. The values in HSE06-D3(BJ), rev-vdW-DF2 and RPBE are such single points on r²SCAN+rVV10's structures, and not those methods' own minima or saddles. RPBE has no dispersion term, so can put a state that dispersion binds, as it does a large adsorbed molecule, far too high. Short launches in RPBE start each run, seed its spins, and print the charges of r²SCAN+rVV10's orbitals, which they then hold still. Their energies and forces, of which VASP can warn, aren't used. HSE06's exact exchange is on VASP's coarser grid (PRECFOCK = Fast), which by an estimate puts about 1% of such cases off by 0.02 to 0.05 eV, or over 10% of a small value.", "search": "Paths were searched with the potential PET-MAD (PET-MAD-S 1.6, learned from r²SCAN without spin), with D3(BJ) added. From 1 choice of reacting atoms it relaxed 112 poses with the bonds half made, tried to climb from 16 of them to saddles, and drove the bonds from 10 other starts, and found 26 paths, repeats included. 2 of the lowest paths were then tried in DFT. The record gives one that runs downhill from the gas if there is one, and otherwise the lowest, preferring those without side reactions. Each saddle has a negative curvature in DFT, and was followed down on both sides. A lower path, or another reaction altogether, may exist. Any barrier between the gas and the path's start wasn't searched for in DFT. Beside those counts, a second search from 40 new starts, with another learned potential, offered DFT one further path. The lowest product was also sought by a second search, from new starts.", "clusters": "A value “on a cluster” is the slab's in HSE06-D3(BJ), plus the named method's less HSE06-D3(BJ)'s on CH9Cl4Ge4, which is cut from each structure around the reacting atoms, with H on its 7 cut bonds. A gas is its own cluster. Those runs are PySCF's, all-electron and scalar-relativistic (X2C), with density fitting and no counterpoise correction. The functionals are in x2c-TZVPPall with added diffuse functions, and the VV10 and rVV10 terms are evaluated on densities that were converged without them. Whatever the cluster leaves out, such as most of a molecule's binding by dispersion, stays the hybrid's. As a test of the cut, the change from r²SCAN+rVV10 to HSE06-D3(BJ) in the reaction energy differs by 0.02 eV between cluster and slab, or 2% of that value. In six steps of deposition, ωB97M-V's values on a cluster lay a mean 0.07 eV (6%) from its values on the whole slab in our DFT code, mostly binding more, and 0.19 eV (25%) for one adsorption.", "zero_point_terms": "They are harmonic, from the vibrations of 11 atoms at and around the reacting bonds, with all the others held. DFT's are from central differences of 0.03 Å, which soften the turning of an X–H, so that a free H₂'s or HF's reads up to about 200i cm⁻¹. "}, "known_errors": ["For five abstractions of H from silanes and germane by H or Br atoms in the gas, whose measured activation energies are 0.03 to 0.22 eV, r²SCAN+rVV10 and HSE06-D3(BJ) gave no barrier, and CCSD(T) on r²SCAN+rVV10's paths was 67% too low, so all missed our mark. These checks, and any counts of repeated searches, are from calculations in our DFT code, another code. The quickest 26 of 28 steps that were searched afresh in both codes had the same sort of outcome, though in one a search found only a part of the path. Their r²SCAN+rVV10 barriers and other energies differed by a mean 0.018 eV (under 2%), and by at most 0.05 eV but for two reaction energies (0.13 and 0.28 eV), whose searches probably found different products. The other 2 weren't compared.", "In a random 44 steps with a whole barrier, a harder search from another seed moved that by a mean 0.04 eV (3%), and lowered no highest saddle by over 0.05 eV, but in two it found only a barrier 0.3 or 0.5 eV (5 or 48%) higher. Of eight with a partial or stray path, it lowered one by 1.05 eV (75% of those barriers' mean). Of 11 with no barrier, it gave a saddle in one. ", "Energies are electronic ones, extrapolated to no smearing, with no zero-point, thermal or entropy terms and no spin–orbit coupling. They hold for this slab and coverage, and the slab's size wasn't varied for this case."], "doubts": ["Semilocal DFT spreads an unpaired electron too widely, which usually lowers a radical's barriers, and can remove them."], "reacting_bonds": {"mechanism_searched": "The reacting Ge atom takes Cl from the molecule, whose rest leaves as a radical.", "site_and_mechanism": "directly", "bonds_to_form": ["Ge49–Cl85"], "bonds_to_break": ["Cl85–C84"]}, "outcome": "One saddle was found on the path. The step's largest rise is from the path's end to the products apart.", "values": [{"quantity": "barrier", "definition": "The energy of the saddle less that of the path's start.", "eV": {"r²SCAN+rVV10": 0.0, "HSE06-D3(BJ)": 0.05, "rev-vdW-DF2": 0.0, "RPBE": 0.05, "ωB97M-V on a cluster": 0.12}, "agreement": "The slab's 3 methods with dispersion span 0.05 eV.", "zero_point_term_to_add_eV": {"r²SCAN+rVV10": -0.01}}, {"quantity": "saddle's energy from the gas", "definition": "The energy of the saddle less that of the reactants apart. It's negative where the saddle lies below the gas's level.", "eV": {"r²SCAN+rVV10": -0.34, "HSE06-D3(BJ)": -0.35, "rev-vdW-DF2": -0.36, "RPBE": 0.23, "ωB97M-V on a cluster": -0.2}, "agreement": "The slab's 3 methods with dispersion agree on the sign, and span 0.02 eV, or 6% of r²SCAN+rVV10's value. RPBE, without dispersion, has the opposite sign to r²SCAN+rVV10.", "zero_point_term_to_add_eV": {"r²SCAN+rVV10": -0.01}}, {"quantity": "reverse barrier", "definition": "The energy of the saddle less that of the path's end.", "eV": {"r²SCAN+rVV10": 0.92, "HSE06-D3(BJ)": 0.95, "rev-vdW-DF2": 0.66, "RPBE": 0.78, "ωB97M-V on a cluster": 0.97}, "agreement": "The slab's 3 methods with dispersion span 0.29 eV, or 32% of r²SCAN+rVV10's value.", "zero_point_term_to_add_eV": {"r²SCAN+rVV10": 0.0}}, {"quantity": "largest rise", "definition": "Each method's own largest rise from one state to a later one, between the reactants and the products, among the states that it calculated. In r²SCAN+rVV10 it's from the path's end to the products apart.", "eV": {"r²SCAN+rVV10": 0.26, "HSE06-D3(BJ)": 0.3, "rev-vdW-DF2": 0.27, "RPBE": 0.23, "ωB97M-V on a cluster": 0.29}, "agreement": "The slab's 3 methods with dispersion span 0.04 eV, or 15% of r²SCAN+rVV10's value.", "zero_point_term_to_add_eV": {"r²SCAN+rVV10": -0.01}}, {"quantity": "adsorption energy", "definition": "The energy of the path's start less that of the reactants apart. It's negative where the gas binds, before it reacts. Only places near the reacting sites were searched.", "eV": {"r²SCAN+rVV10": -0.34, "HSE06-D3(BJ)": -0.4, "rev-vdW-DF2": -0.35, "RPBE": 0.18, "ωB97M-V on a cluster": -0.32}, "agreement": "The slab's 3 methods with dispersion agree on the sign, and span 0.06 eV, or 18% of r²SCAN+rVV10's value. RPBE, without dispersion, has the opposite sign to r²SCAN+rVV10.", "zero_point_term_to_add_eV": {"r²SCAN+rVV10": 0.0}}, {"quantity": "reaction energy", "definition": "The energy of the products apart less that of the reactants apart. It's negative where the step releases energy. The surface after was relaxed from this path's end, and may not be in its lowest form.", "eV": {"r²SCAN+rVV10": -1.0, "HSE06-D3(BJ)": -1.0, "rev-vdW-DF2": -0.74, "RPBE": -0.7, "ωB97M-V on a cluster": -0.88}, "agreement": "The slab's 3 methods with dispersion agree on the sign, and span 0.26 eV, or 26% of r²SCAN+rVV10's value. RPBE, without dispersion, has the same sign as r²SCAN+rVV10.", "zero_point_term_to_add_eV": {"r²SCAN+rVV10": -0.02}}, {"quantity": "reaction energy before anything leaves", "definition": "The energy of the path's end less that of the reactants apart.", "eV": {"r²SCAN+rVV10": -1.27, "HSE06-D3(BJ)": -1.3, "rev-vdW-DF2": -1.01, "RPBE": -0.55, "ωB97M-V on a cluster": -1.17}, "agreement": "The slab's 3 methods with dispersion agree on the sign, and span 0.29 eV, or 23% of r²SCAN+rVV10's value. RPBE, without dispersion, has the same sign as r²SCAN+rVV10.", "zero_point_term_to_add_eV": {"r²SCAN+rVV10": -0.01}}, {"quantity": "desorption energy of what leaves", "definition": "The energy of the products apart less that of the path's end. It includes the surface's relaxation afterwards, and no barrier to it was searched for.", "eV": {"r²SCAN+rVV10": 0.26, "HSE06-D3(BJ)": 0.3, "rev-vdW-DF2": 0.27, "RPBE": -0.14, "ωB97M-V on a cluster": 0.29}, "agreement": "The slab's 3 methods with dispersion agree on the sign, and span 0.04 eV, or 15% of r²SCAN+rVV10's value. RPBE, without dispersion, has the opposite sign to r²SCAN+rVV10.", "zero_point_term_to_add_eV": {"r²SCAN+rVV10": -0.01}}], "rate_constants": {"about": "log₁₀ of rates in s⁻¹ over one saddle at one site, by harmonic transition-state theory. Each takes its method's energies, and r²SCAN+rVV10's quantum vibrations of the atoms that the zero-point terms cover, with those under 50 cm⁻¹ raised to that. The spread is that of the methods with dispersion. It isn't the whole error, since tunnelling, other paths, anharmonic motion and the other atoms' entropy are left out. None is given where a barrier is too low for the theory, or from a molecule that the method binds by under 3kT. They haven't been checked against measurements, and aren't rates of growth or etching.", "tables": [{"of": "From the gas over the saddle. It's for a free site and an ideal gas at 1 Torr, and holds while adsorbed molecules mostly desorb again. None is given where they would mostly fill the site.", "rates": [{"celsius": 25, "log10_per_second": {"r²SCAN+rVV10": null, "HSE06-D3(BJ)": null, "rev-vdW-DF2": null, "RPBE": -3.0, "ωB97M-V on a cluster": 4.3}}, {"celsius": 250, "log10_per_second": {"r²SCAN+rVV10": null, "HSE06-D3(BJ)": null, "rev-vdW-DF2": null, "RPBE": -0.9, "ωB97M-V on a cluster": 3.3}}, {"celsius": 600, "log10_per_second": {"r²SCAN+rVV10": 3.8, "HSE06-D3(BJ)": 3.8, "rev-vdW-DF2": 3.8, "RPBE": 0.5, "ωB97M-V on a cluster": 2.9}, "spread_in_decades": 0.9}]}, {"of": "From the path's start over the saddle. The molecule can desorb instead, so this doesn't rank gases by how readily they react. Another stretch of the step rises by more than this barrier, so the whole step can be slower.", "rates": [{"celsius": 25, "log10_per_second": {"r²SCAN+rVV10": null, "HSE06-D3(BJ)": 11.6, "rev-vdW-DF2": null, "RPBE": null, "ωB97M-V on a cluster": 10.4}}, {"celsius": 250, "log10_per_second": {"r²SCAN+rVV10": null, "HSE06-D3(BJ)": 11.9, "rev-vdW-DF2": null, "RPBE": null, "ωB97M-V on a cluster": 11.2}}, {"celsius": 600, "log10_per_second": {"r²SCAN+rVV10": null, "HSE06-D3(BJ)": 12.1, "rev-vdW-DF2": null, "RPBE": null, "ωB97M-V on a cluster": 11.7}}]}, {"of": "Backwards from the path's end over the saddle. The molecule can desorb instead, so this doesn't rank gases by how readily they react.", "rates": [{"celsius": 25, "log10_per_second": {"r²SCAN+rVV10": -3.9, "HSE06-D3(BJ)": -4.4, "rev-vdW-DF2": 0.6, "RPBE": null, "ωB97M-V on a cluster": -4.7}, "spread_in_decades": 5.3}, {"celsius": 250, "log10_per_second": {"r²SCAN+rVV10": 2.8, "HSE06-D3(BJ)": 2.5, "rev-vdW-DF2": 5.3, "RPBE": null, "ωB97M-V on a cluster": 2.3}, "spread_in_decades": 3.0}, {"celsius": 600, "log10_per_second": {"r²SCAN+rVV10": 6.3, "HSE06-D3(BJ)": 6.1, "rev-vdW-DF2": 7.8, "RPBE": null, "ωB97M-V on a cluster": 6.0}, "spread_in_decades": 1.8}]}]}, "notes": ["A separate search over sites and conformers found no product of this equation alone that lies more than 0.05 eV below this path's."], "states": {"about": "All of these are r²SCAN+rVV10's, unless a key names another method. An atom's number is its place in the cell, and a bonded neighbour is any atom within about 1.3 times the sum of the covalent radii, which at a saddle can be a mere contact. Energies count from the surface before the step, with any arriving gas far away. An imaginary wavenumber is from DFT's curvature along a direction that the optimiser's model gave, so its size is roughly a lower limit. Stiff vibrations are the harmonic ones above 1300 cm⁻¹, of the atoms around the reacting bonds alone. An atom's moment is that within its Voronoi cell. A slab's gap and edges are those of the whole thin slab at its k-points, surface states and underside included, so they aren't the material's own. Those points omit Γ, so they can overstate even the slab's gap, and serve only to compare states. Where a molecule has no bound empty level, its LUMO is a state of its box. The dipole is the whole cell's, and is positive where its positive end is on top. Bader's charges are left out where their basins were doubtful, and on a slab with covalent bonds between like atoms, where their signs can mislead. Hirshfeld's are on another scale, and are usually several times smaller. ", "in_order": [{"state": "the surface before the step", "is": "a minimum", "stiff_vibrations_per_cm": [2063, 2066], "bonded_neighbours_Å": {"Ge49": "Ge57 2.43, Ge55 2.43, Ge45 2.44"}, "hirshfeld_charges_e": {"Ge49": 0.01}, "moments_muB": {"cell": 1.0, "Ge49": 0.57}, "gap_eV": {"r²SCAN+rVV10": 0.81, "HSE06-D3(BJ)": 1.14}, "band_edges_from_the_vacuum_eV": {"r²SCAN+rVV10": {"highest_filled": -4.88, "lowest_empty": -4.07}, "HSE06-D3(BJ)": {"highest_filled": -5.04, "lowest_empty": -3.9}}, "dipole_e_Å": -0.03}, {"state": "the arriving gas", "is": "a molecule of CCl₄", "lengths_Å": {"Cl85–C84": 1.77}, "bonded_neighbours_Å": {"C84": "Cl88 1.77, Cl87 1.77, Cl85 1.77, Cl86 1.77", "Cl85": "C84 1.77"}, "hirshfeld_charges_e": {"C84": 0.11, "Cl85": -0.03}, "homo_lumo_gap_eV": {"r²SCAN+rVV10": 5.34, "HSE06-D3(BJ)": 6.58}}, {"state": "the path's start", "is": "a minimum", "energy_eV": -0.34, "lengths_Å": {"Ge49–Cl85": 3.12, "Cl85–C84": 1.81}, "stiff_vibrations_per_cm": [2067, 2070], "bonded_neighbours_Å": {"Ge49": "Ge57 2.43, Ge55 2.43, Ge45 2.44", "C84": "Cl86 1.77, Cl88 1.77, Cl87 1.77, Cl85 1.81", "Cl85": "C84 1.81"}, "hirshfeld_charges_e": {"Ge49": 0.01, "C84": 0.1, "Cl85": -0.02}, "moments_muB": {"cell": 1.0, "Ge49": 0.49}, "gap_eV": {"r²SCAN+rVV10": 0.71, "HSE06-D3(BJ)": 1.05}, "dipole_e_Å": -0.09}, {"state": "the saddle", "is": "a saddle", "energy_eV": -0.34, "lengths_Å": {"Ge49–Cl85": 2.83, "Cl85–C84": 1.88}, "angles_deg": {"C84–Cl85–Ge49": 173}, "stiff_vibrations_per_cm": [2068, 2071], "bonded_neighbours_Å": {"Ge49": "Ge57 2.43, Ge55 2.43, Ge45 2.44", "C84": "Cl86 1.76, Cl88 1.76, Cl87 1.77, Cl85 1.88", "Cl85": "C84 1.88"}, "hirshfeld_charges_e": {"Ge49": 0.02, "C84": 0.1, "Cl85": -0.04}, "moments_muB": {"cell": 1.0, "Ge49": 0.43, "C84": 0.12}, "gap_eV": {"r²SCAN+rVV10": 0.7, "HSE06-D3(BJ)": 1.02}, "dipole_e_Å": -0.13}, {"state": "the path's end", "is": "a minimum", "energy_eV": -1.27, "lengths_Å": {"Ge49–Cl85": 2.21, "Cl85–C84": 3.19}, "stiff_vibrations_per_cm": [2070, 2073], "bonded_neighbours_Å": {"Ge49": "Cl85 2.21, Ge57 2.43, Ge55 2.43, Ge45 2.44", "C84": "Cl86 1.70, Cl88 1.71, Cl87 1.71", "Cl85": "Ge49 2.21"}, "hirshfeld_charges_e": {"Ge49": 0.1, "C84": 0.03, "Cl85": -0.14}, "moments_muB": {"cell": 1.0, "C84": 0.67, "Cl86": 0.11}, "gap_eV": {"r²SCAN+rVV10": 2.01, "HSE06-D3(BJ)": 2.34}, "dipole_e_Å": -0.16}, {"state": "the surface after the step", "is": "a minimum", "lengths_Å": {"Ge49–Cl85": 2.21}, "stiff_vibrations_per_cm": [2070, 2076], "bonded_neighbours_Å": {"Ge49": "Cl85 2.21, Ge55 2.43, Ge57 2.43, Ge45 2.44", "Cl85": "Ge49 2.21"}, "hirshfeld_charges_e": {"Ge49": 0.1, "Cl85": -0.14}, "gap_eV": {"r²SCAN+rVV10": 2.13, "HSE06-D3(BJ)": 2.47}, "band_edges_from_the_vacuum_eV": {"r²SCAN+rVV10": {"highest_filled": -5.2, "lowest_empty": -3.07}, "HSE06-D3(BJ)": {"highest_filled": -5.38, "lowest_empty": -2.91}}, "dipole_e_Å": -0.18}, {"state": "the leaving gas", "is": "a molecule of CCl₃", "bonded_neighbours_Å": {"C84": "Cl88 1.71, Cl87 1.71, Cl86 1.71"}, "hirshfeld_charges_e": {"C84": 0.02}, "moments_muB": {"molecule": 1.0, "C84": 0.68, "Cl86": 0.11, "Cl87": 0.11, "Cl88": 0.11}, "homo_lumo_gap_eV": {"r²SCAN+rVV10": 2.53, "HSE06-D3(BJ)": 3.22}}]}, "structures": {"about": "Positions in Å of the reacting groups and the atoms that hold them, with the vacuum along +z. The minima and saddles are r²SCAN+rVV10's. The slab is periodic in its plane, so two bonded atoms may be printed a cell apart.", "the path's start": "Ge45 6.00 0.00 13.25; Ge49 6.01 1.43 15.22; Ge55 4.01 2.81 15.22; Ge57 8.01 2.81 15.21; C84 5.50 -1.28 19.29; Cl85 5.83 -0.19 17.88; Cl86 6.43 -0.73 20.69; Cl87 5.99 -2.93 18.87; Cl88 3.77 -1.25 19.66", "the saddle": "Ge45 6.00 -0.01 13.24; Ge49 6.01 1.45 15.19; Ge55 4.00 2.82 15.22; Ge57 8.02 2.82 15.22; C84 5.40 -1.04 19.13; Cl85 5.77 0.00 17.60; Cl86 6.29 -0.37 20.49; Cl87 5.91 -2.70 18.82; Cl88 3.67 -0.98 19.43", "the path's end": "Ge45 6.00 -0.03 13.22; Ge49 6.00 1.48 15.13; Ge55 3.98 2.83 15.21; Ge57 8.02 2.83 15.21; C84 5.22 -1.67 19.39; Cl85 6.00 0.24 16.95; Cl86 6.20 -0.88 20.53; Cl87 5.72 -3.21 18.86; Cl88 3.54 -1.39 19.48"}, "run_times": ["search for the step's paths with the learned potential PET-MAD and D3(BJ) (88 atoms): 1,035 s on 16 vCPUs (Intel Xeon).", "starts for a second search with the learned potential PET-MAD and D3(BJ) (88 atoms): 242 s on 8 vCPUs (Intel Xeon).", "searches for saddles and their ends with a learned potential, and not DFT (88 atoms): 26 s on one shared H100.", "single points on a second search's paths with the learned potential PET-MAD and D3(BJ) (88 atoms): 51 s on 4 vCPUs (Intel Xeon).", "search for the lowest product with the learned potential PET-MAD and D3(BJ) (88 atoms): 120 s on 16 vCPUs (AMD EPYC).", "first guesses at the step's saddles with the learned potential PET-MAD and D3(BJ) (88 atoms): 266 s on 16 vCPUs (AMD EPYC).", "relaxations with a learned potential, and not DFT (84 atoms): 11 s on one shared H100.", "checks of the proposed structures with the learned potential PET-MAD and D3(BJ) (88 atoms): 50 s on 8 vCPUs (AMD EPYC).", "single points of a molecule or a capped cluster in HSE06-D3(BJ), ωB97M-V, r²SCAN+rVV10, in a triple-zeta basis, in PySCF, 4 runs (4 to 14 atoms): 44 to 243 s each on 8 vCPUs (AMD EPYC, Intel Xeon).", "single points of a molecule or a capped cluster in HSE06-D3(BJ), ωB97M-V, r²SCAN+rVV10, in a triple-zeta basis, in PySCF, 3 runs (18 atoms): 478 to 502 s each on 16 vCPUs (Intel Xeon)."]}